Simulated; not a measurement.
{"property": "XPS core-level shifts at a defect", "host": "wurtzite ZnO", "formula": "ZnO", "space_group": "P6_3mc", "defect": "F on a site of O next to a vacancy of Zn", "symbol": "F_O–v_Zn(-1)", "charge": -1, "series": ["Core-level shifts of F in wurtzite ZnO", "Core-level shifts of the host's atoms around a guest on a site of O next to a vacancy of Zn in wurtzite ZnO"], "method": "Every value is calculated by DFT, and not measured, in the plane-wave PAW program VASP 6.6.1. The cell has 140 sites, on a lattice from r²SCAN in our DFT code, with one mean-value k-point, a cutoff of 410 eV, a finer grid for the density than usual and the PAW files F, O and Zn. The start is the lowest state of this charge in an earlier search of many sites, shapes and spins, in r²SCAN and HSE06. Its relaxation is in the meta-GGA r²SCAN, as a closed shell. That state's bonds, charges and core levels are used to choose at most three atoms, within 5.5 Å of the defect. On that structure, r²SCAN, the screened hybrid HSE06 and the GGA PBEsol give each one's binding energy as the difference of two total energies (ΔSCF), without and with a whole core hole. Its electron leaves the cell, the valence electrons relax, and the atoms and the other core electrons are held. The hole has no spin, and there is no spin–orbit coupling. Such an energy holds a constant of the PAW file, so only its shift is given, from a reference in the same supercell. Our own code aligns each cell with the perfect one by its far atoms' core levels, and takes out the potential of a charged defect's images, as Kumagai and Oba's point charges (Phys. Rev. B 89, 195205) in the crystal's calculated static permittivity. Bader charges are from critic2, with the smooth valence density summed in the whole density's basins, so they can differ from all-electron ones. The warm-ups start from neutral atoms' density, which in a charged cell draws a harmless warning from VASP's mixer (BRMIX).", "definitions": "A positive shift is to a higher binding energy. It's that between two peaks of one sample, with one Fermi level, in the limit of few defects. A defect that moves the Fermi level also moves all the peaks together, which isn't counted. A charged defect's own potential is counted, with no screening by free carriers or by a nearby defect of the other sign. The initial-state part is from the Kohn–Sham core level in the ground state, and the screening part is the rest, which is negative where the electrons screen the hole better than at the reference. The final state is the one that an SCF with a closed shell reached, and there are no satellites, widths or intensities. Few atoms lie beside a dilute defect, so a shift doesn't show that its peak could be seen. A small v is a vacancy.", "lab_check": "This method missed its lab check, whose mark was a mean miss of 25%. On 36 shifts of a host's atom with one or two known bonds changed, r²SCAN's mean miss was 0.63 eV, or 56% of the measured shifts' mean size (59% in HSE06 and 52% in PBEsol). Of the 34 that were measured at 0.3 eV or more, it gave 33 the right sign and 1 almost no shift, but it gave the smaller shift of Si–H in silicon the wrong sign. All are lines of O, C, Si, Ge or As, so no metal's line was checked, and none was measured at a lone defect in a bulk crystal. They are of the same bond at a surface, at an interface or in a film, where its strain, screening and charge differ. Our shift was too large in 13 of the 14 where our defect was charged (mostly O–H), and too small in 15 of the 22 where it was neutral. On 6 shifts between two forms of a guest, mostly in heavily doped or implanted samples, r²SCAN's mean miss was 2.55 eV (89%), with every sign right. Most of that miss is from two shifts in SiO₂ between forms of opposite charge, which it made about 2.5 times too large.", "known_error": "In our tests in r²SCAN, a cell about twice as large moved 35 shifts at 16 charged defects by a mean 0.02 eV (1.5% of their mean size) and at most 0.08, and 12 shifts at 6 neutral ones by a mean 0.04 eV (6%) and at most 0.15, at a deep defect in silicon. A cutoff of 600 eV with harder PAW files for the light elements moved 20 shifts by a mean 0.01 eV (0.7%). Like atoms' core levels in the perfect cells differ by up to 0.04 eV, and mostly by under 0.01, so a shift of under 0.1 eV means little. Searching 61 defects again, with three times the random moves, found a lower state at 7 of their 183 stable charges (4%).", "lines": [{"line": "F 1s", "atom": "F1", "which": "the defect's own F", "neighbours_in_r²SCAN": "3 Zn at 2.04 to 2.05 Å", "Bader_charge_in_r²SCAN_e": -0.78, "against": "the line of F_O(+1) in the same crystal", "shift_eV": {"r²SCAN": -1.04, "HSE06": -1.09, "PBEsol": -0.98}, "agreement_between_methods": "The three methods agree on the sign. They span 0.11 eV, or 11% of their mean size.", "parts_in_r²SCAN_eV": {"initial_state": -1.29, "screening": 0.25}, "alignment_and_images_included_in_r²SCAN_eV": -0.79, "reference_sites_in_r²SCAN": [{"neighbours": "4 Zn at 2.16 to 2.20 Å", "Bader_charge_e": -0.8}]}, {"line": "Zn 2p", "atom": "Zn2", "which": "the Zn whose bonds the defect changes most, or one of several such, which is on or near a site of its own, 2.0 Å from the nearest part of the defect", "neighbours_in_r²SCAN": "3 O at 1.93 to 1.95 Å and 1 F at 2.04 Å", "Bader_charge_in_r²SCAN_e": 1.3, "against": "the line of Zn in the perfect crystal", "shift_eV": {"r²SCAN": 0.17, "HSE06": 0.2, "PBEsol": 0.13}, "agreement_between_methods": "The three methods agree on the sign. They span 0.07 eV, or 42% of their mean size.", "parts_in_r²SCAN_eV": {"initial_state": 0.04, "screening": 0.13}, "alignment_and_images_included_in_r²SCAN_eV": -0.41, "reference_sites_in_r²SCAN": [{"neighbours": "4 O at 1.97 to 1.98 Å", "Bader_charge_e": 1.27}]}, {"line": "O 1s", "atom": "O5", "which": "the O whose bonds the defect changes most, or one of several such, which is on or near a site of its own, 2.1 Å from the nearest part of the defect", "neighbours_in_r²SCAN": "3 Zn at 1.88 to 1.89 Å", "Bader_charge_in_r²SCAN_e": -1.24, "against": "the line of O in the perfect crystal", "shift_eV": {"r²SCAN": -1.49, "HSE06": -1.56, "PBEsol": -1.43}, "agreement_between_methods": "The three methods agree on the sign. They span 0.13 eV, or 9% of their mean size.", "parts_in_r²SCAN_eV": {"initial_state": -1.55, "screening": 0.06}, "alignment_and_images_included_in_r²SCAN_eV": -0.42, "reference_sites_in_r²SCAN": [{"neighbours": "4 Zn at 1.97 to 1.98 Å", "Bader_charge_e": -1.27}]}], "structure_in_r²SCAN": {"shape": "One F lies on a 4-fold site of O, with 3 Zn at 2.04 to 2.05 Å. A 4-fold site of Zn is empty, 2.24 Å from the F.", "largest_force_eV_per_Å": 0.03, "triplet_above_the_closed_shell_at_this_structure_and_k_point_eV": 1.95, "nearest_and_most_shifted_atoms": {"columns": "atom, x, y and z (Å from the defect's middle), Bader charge (e), and initial-state shift (eV; F 1s, O 1s and Zn 2p) from its own site in the perfect crystal, or for one of the defect's own atoms from its reference", "rows": ["F1 -0.919 0.533 -0.358 -0.78 -1.29", "Zn2 -0.691 2.408 0.408 +1.30 +0.04", "Zn3 -2.428 -0.607 0.403 +1.30 +0.04", "Zn4 -0.668 0.391 -2.392 +1.30 +0.02", "O5 2.659 0.482 -0.308 -1.24 -1.55", "O6 0.916 -2.557 -0.322 -1.24 -1.55", "O7 0.908 -0.531 2.588 -1.25 -1.52", "O8 -2.332 3.214 -0.273 -1.27 -0.17", "O9 -3.948 0.409 -0.275 -1.27 -0.18", "O10 -2.314 -0.532 -2.868 -1.28 -0.17", "O11 -0.695 2.278 -2.871 -1.28 -0.16", "Zn12 2.524 0.388 2.906 +1.28 -0.68", "Zn13 2.526 0.388 -2.188 +1.27 -0.65", "Zn14 0.921 -2.390 2.906 +1.28 -0.68", "Zn15 0.932 -2.385 -2.202 +1.27 -0.64", "Zn16 4.105 -0.534 0.355 +1.27 -0.70", "Zn17 2.517 -3.290 0.359 +1.27 -0.68", "Zn18 2.537 2.235 0.367 +1.27 -0.65"]}, "references": {"F_O(+1)": "One F lies on a 4-fold site of O, with 4 Zn at 2.16 to 2.20 Å."}, "primitive_cell_Å": ["3.2354 0.0000 0.0000", "-1.6177 2.8020 0.0000", "0.0000 0.0000 5.2115"], "supercell_matrix": [[2, 4, -1], [1, -3, -1], [-4, -3, -1]], "nearest_image_Å": 12.4}, "run_times": ["r²SCAN relaxation in VASP, with core levels and a triplet's single point, 2 runs (139 to 140 atoms): 726 to 1,074 s each on 16 vCPUs (AMD EPYC, Intel Xeon).", "r²SCAN relaxation of the perfect cell in VASP, with core levels (140 atoms): 606 s on 16 vCPUs (AMD EPYC).", "r²SCAN single point in VASP, and its Bader charges in critic2, 3 runs (139 to 140 atoms): 334 to 525 s each on 16 vCPUs (AMD EPYC).", "r²SCAN single points without a core hole and with each, in VASP, from a semilocal warm-up, 4 runs (139 to 140 atoms): 648 to 1,334 s each on 16 vCPUs (AMD EPYC, Intel Xeon).", "HSE06 single point without a core hole, in VASP, from a semilocal warm-up, 3 runs (139 to 140 atoms): 999 to 2,012 s each on 16 vCPUs (AMD EPYC, Intel Xeon).", "HSE06 single point with a core hole, in VASP, from a semilocal warm-up, 6 runs (139 to 140 atoms): 1,057 to 1,996 s each on 16 vCPUs (AMD EPYC, Intel Xeon).", "PBEsol single points without a core hole and with each, in VASP, from a semilocal warm-up, 4 runs (139 to 140 atoms): 322 to 598 s each on 16 vCPUs (AMD EPYC, Intel Xeon).", "PBEsol single point without a core hole, in VASP, from a semilocal warm-up (140 atoms): 241 s on 16 vCPUs (AMD EPYC)."]}